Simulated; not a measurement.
{"formula": "Hf2Mn", "space_group": "Fd-3m", "property": "magnetic ground state among collinear orders", "method": {"name": "r²SCAN", "program": "dft", "known_error": "On metals of V to Ni other than oxides and halides in our tests, it told rightly whether a magnet has a net moment or is an antiferromagnet in 82 of 96, made strong magnets' net moments 14% too large on average, and gave moments to 13 of 22 that have no magnetic order. Its competing phases and elements may have used any of our builds. Put on one zero, their energies agreed within 0.13 meV per atom in nine of ten, but about one magnetic run in fifty ended in another state."}, "notes": ["The moments are spins alone, and a site's is that within a sphere whose radius is about 0.4 of its atom's shortest bond.", "A label such as Hf2 counts that element's sites, in the structure's order.", "The values with spin–orbit coupling rest on a further run, with no atom moved and the spins started along c. All the others leave it out.", "Plain r²SCAN's moments in the antiferromagnetic metals that we tested were about right where the measured ones are large, but 1 to 2 μB too high where those are about 2 μB or less. Plain r²SCAN also gives moments, small or large, to many metals that have no magnetic order.", "r²SCAN's large moments on Mn made several metals' volumes over 5% too large in our tests."], "caution": "Some of these results are doubtful; see the notes after them.", "values": {"magnetic_order": "antiferromagnetic", "kind_of_order_is_decided_in_this_method": true, "net_moment_μB_per_formula_unit": 0.0, "site_moments_μB": {"Hf2": [0.37, -0.37, 0.0], "Mn": [3.04, -3.04]}, "with_spin_orbit": {"sizes_of_spin_moments_μB": {"Hf": {"from": 0.0, "to": 0.36}, "Mn": 3.03}}, "without_it_on_the_same_k_points": {"sizes_of_spin_moments_μB": {"Hf": {"from": 0.0, "to": 0.37}, "Mn": 3.03}}, "list_of_orders": [{"order": "the ground state's order (spins opposed in 2/3 of the Mn–Mn pairs at 3.05 Å, 1/3 at 4.42 Å, all at 5.37 Å and 2/3 at 5.60 Å)", "energy_meV_per_magnetic_atom": -111}, {"order": "spins opposed in 2/3 of the Mn–Mn pairs at 3.05 Å, 1/3 at 4.42 Å, 2/3 at 5.37 Å and 2/3 at 5.60 Å", "energy_meV_per_magnetic_atom": -104}, {"order": "spins opposed in 7/12 of the Mn–Mn pairs at 3.05 Å, 5/12 at 4.42 Å, 3/4 at 5.37 Å and 7/12 at 5.60 Å", "energy_meV_per_magnetic_atom": -79}, {"order": "spins opposed in 2/3 of the Mn–Mn pairs at 3.05 Å, half at 4.42 Å, half at 5.37 Å and none at 5.60 Å", "energy_meV_per_magnetic_atom": -75}, {"order": "parallel spins", "energy_meV_per_magnetic_atom": 0}]}, "structure": {"origin_choice": 2, "cell": {"a": 12.25}, "sites": [["Hf", "16c", 0, 0, 0], ["Hf", "48f", 0.4363, 0.125, 0.125], ["Mn", "32e", 0.2113, 0.2113, 0.2113]], "relaxed_in": "r²SCAN", "starting_structure": "a calculated one from the Materials Project"}, "ground_state": {"method": "r²SCAN", "program": "dft", "energy_above_hull_meV_per_atom": 37}, "notes_on_the_results": {"notes": ["By their coarse meshes of k-points, the list's energies can be several meV off.", "Learned potentials relaxed some other structures of this formula and put them higher, and DFT didn't calculate them, so one may still be lower.", "Spins are opposed in 2/3 of the Mn–Mn pairs at 2.99 Å. The spins form alternating (100) layers, 0.9 to 2.1 Å apart.", "This is the lowest state found from 20 collinear starts. The list's distances and energies, per Mn, are from rougher runs with fewer k-points, on the structure relaxed from parallel spins. With the two compared states relaxed and with the full k-points, this state lies 120 meV per Mn below parallel spins. The list leaves out further states, from −71 up.", "In its magnetic order, a distortion strains the crystal by up to 0.4% and shifts atoms by up to 0.03 Å, which is averaged out in the structure that is given."]}}